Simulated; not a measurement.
{"series": "Responses to fields and strains: AlN with n Ca on cation sites and n Si on cation sites, in a cell of 48 formula units, as a film at +1% strain", "what_changes": "the number n", "about": "These values are gathered from the members' own records, and the series may have further members that aren't given here. A pair of members is compared in the methods that have both. The methods disagree on it if two put it in opposite orders, each by more than any stated margin, and it's otherwise too close to tell if one is within that margin. Signs are counted likewise. A percentage is null where the mean size is within the margin. Agreement between methods doesn't show that they're right.", "quantities": [{"quantity": "the wurtzite phase's static permittivity along c", "methods_and_checks": ["DFT, for one domain at 0 K, from structures that the learned potential PET-MAD proposed. Each functional has its own relaxations. Against measurements, the static permittivity of stress-free cells in r²SCAN+rVV10 had errors of −35 to +15% (9 values) in AlN and its alloys."], "members": [{"member": "n = 0 (Al48N48)", "r²SCAN+rVV10": 9.34, "r²SCAN": 9.35, "PBEsol": 10.02, "LDA": 9.75}, {"member": "n = 4 (Al40Ca4Si4N48)", "r²SCAN+rVV10": 10.12, "r²SCAN": 10.14, "PBEsol": 10.85, "LDA": 10.6}, {"member": "n = 8 (Al32Ca8Si8N48)", "r²SCAN+rVV10": 10.79, "r²SCAN": 11.01, "PBEsol": 11.5, "LDA": 11.11}], "agreement": {"margin": 0.05, "all methods": {"on_each_member's_sign": {"agree": 3, "disagree": 0}, "on_each_pair's_order": {"agree": 3, "disagree": 0}}, "r²SCAN against r²SCAN+rVV10": {"on_each_member's_sign": {"agree": 3, "disagree": 0}, "on_each_pair's_order": {"agree": 3, "disagree": 0}, "mean_difference": 0.0833, "mean_absolute_difference_as_percent_of_the_mean_size": 0.8, "mean_absolute_difference_in_changes_between_members_as_percent_of_their_mean_size": 14.5}, "PBEsol against r²SCAN+rVV10": {"on_each_member's_sign": {"agree": 3, "disagree": 0}, "on_each_pair's_order": {"agree": 3, "disagree": 0}, "mean_difference": 0.707, "mean_absolute_difference_as_percent_of_the_mean_size": 7.0, "mean_absolute_difference_in_changes_between_members_as_percent_of_their_mean_size": 3.4}, "LDA against r²SCAN+rVV10": {"on_each_member's_sign": {"agree": 3, "disagree": 0}, "on_each_pair's_order": {"agree": 3, "disagree": 0}, "mean_difference": 0.403, "mean_absolute_difference_as_percent_of_the_mean_size": 4.0, "mean_absolute_difference_in_changes_between_members_as_percent_of_their_mean_size": 11.0}}}, {"quantity": "the wurtzite phase's e33, in C/m²", "methods_and_checks": ["DFT, for one domain at 0 K, from structures that the learned potential PET-MAD proposed. Each functional has its own relaxations. Against measurements, the constants e of stress-free cells in r²SCAN+rVV10 had errors of −13 to +24% (14 values) in AlN and its alloys."], "members": [{"member": "n = 0 (Al48N48)", "r²SCAN+rVV10": 1.69, "r²SCAN": 1.65, "PBEsol": 1.78, "LDA": 1.84}, {"member": "n = 4 (Al40Ca4Si4N48)", "r²SCAN+rVV10": 1.72, "r²SCAN": 1.66, "PBEsol": 1.8, "LDA": 1.87}, {"member": "n = 8 (Al32Ca8Si8N48)", "r²SCAN+rVV10": 1.26, "r²SCAN": 1.13, "PBEsol": 1.4, "LDA": 1.52}], "agreement": {"margin": 0.015, "all methods": {"on_each_member's_sign": {"agree": 3, "disagree": 0}, "on_each_pair's_order": {"agree": 2, "disagree": 0, "too_close_to_tell": 1}}, "r²SCAN against r²SCAN+rVV10": {"on_each_member's_sign": {"agree": 3, "disagree": 0}, "on_each_pair's_order": {"agree": 2, "disagree": 0, "too_close_to_tell": 1}, "mean_difference": -0.0767, "mean_absolute_difference_as_percent_of_the_mean_size": 4.9, "mean_absolute_difference_in_changes_between_members_as_percent_of_their_mean_size": 19.6}, "PBEsol against r²SCAN+rVV10": {"on_each_member's_sign": {"agree": 3, "disagree": 0}, "on_each_pair's_order": {"agree": 3, "disagree": 0}, "mean_difference": 0.103, "mean_absolute_difference_as_percent_of_the_mean_size": 6.6, "mean_absolute_difference_in_changes_between_members_as_percent_of_their_mean_size": 13.0}, "LDA against r²SCAN+rVV10": {"on_each_member's_sign": {"agree": 3, "disagree": 0}, "on_each_pair's_order": {"agree": 3, "disagree": 0}, "mean_difference": 0.187, "mean_absolute_difference_as_percent_of_the_mean_size": 12.0, "mean_absolute_difference_in_changes_between_members_as_percent_of_their_mean_size": 23.9}}}, {"quantity": "the wurtzite phase's d33 with its plane clamped, in pm/V", "methods_and_checks": ["DFT, for one domain at 0 K, from structures that the learned potential PET-MAD proposed. Each functional has its own relaxations. Against measurements, the constants d of stress-free cells in r²SCAN+rVV10 had errors of −22 to +28% (9 values) in AlN and its alloys."], "members": [{"member": "n = 0 (Al48N48)", "r²SCAN+rVV10": 4.78, "r²SCAN": 4.65, "PBEsol": 5.5, "LDA": 5.43}, {"member": "n = 4 (Al40Ca4Si4N48)", "r²SCAN+rVV10": 5.55, "r²SCAN": 5.4, "PBEsol": 6.35, "LDA": 6.33}, {"member": "n = 8 (Al32Ca8Si8N48)", "r²SCAN+rVV10": 4.48, "r²SCAN": 4.08, "PBEsol": 5.38, "LDA": 5.56}], "agreement": {"margin": 0.05, "all methods": {"on_each_member's_sign": {"agree": 3, "disagree": 0}, "on_each_pair's_order": {"agree": 2, "disagree": 1}}, "r²SCAN against r²SCAN+rVV10": {"on_each_member's_sign": {"agree": 3, "disagree": 0}, "on_each_pair's_order": {"agree": 3, "disagree": 0}, "mean_difference": -0.227, "mean_absolute_difference_as_percent_of_the_mean_size": 4.6, "mean_absolute_difference_in_changes_between_members_as_percent_of_their_mean_size": 25.2}, "PBEsol against r²SCAN+rVV10": {"on_each_member's_sign": {"agree": 3, "disagree": 0}, "on_each_pair's_order": {"agree": 3, "disagree": 0}, "mean_difference": 0.807, "mean_absolute_difference_as_percent_of_the_mean_size": 16.3, "mean_absolute_difference_in_changes_between_members_as_percent_of_their_mean_size": 16.8}, "LDA against r²SCAN+rVV10": {"on_each_member's_sign": {"agree": 3, "disagree": 0}, "on_each_pair's_order": {"agree": 2, "disagree": 1}, "mean_difference": 0.837, "mean_absolute_difference_as_percent_of_the_mean_size": 16.9, "mean_absolute_difference_in_changes_between_members_as_percent_of_their_mean_size": 40.2}}}, {"quantity": "the wurtzite phase's thickness coupling kt², in %", "methods_and_checks": ["DFT, for one domain at 0 K, from structures that the learned potential PET-MAD proposed. Each functional has its own relaxations. Against measurements, the coupling of stress-free cells in r²SCAN+rVV10 had errors of −4 to +94% (7 values) in AlN and its alloys."], "members": [{"member": "n = 0 (Al48N48)", "r²SCAN+rVV10": 8.9, "r²SCAN": 8.5, "PBEsol": 10.0, "LDA": 10.4}, {"member": "n = 4 (Al40Ca4Si4N48)", "r²SCAN+rVV10": 9.6, "r²SCAN": 9.1, "PBEsol": 10.6, "LDA": 11.2}, {"member": "n = 8 (Al32Ca8Si8N48)", "r²SCAN+rVV10": 5.6, "r²SCAN": 4.5, "PBEsol": 6.9, "LDA": 7.9}], "agreement": {"margin": 0.15, "all methods": {"on_each_member's_sign": {"agree": 3, "disagree": 0}, "on_each_pair's_order": {"agree": 3, "disagree": 0}}, "r²SCAN against r²SCAN+rVV10": {"on_each_member's_sign": {"agree": 3, "disagree": 0}, "on_each_pair's_order": {"agree": 3, "disagree": 0}, "mean_difference": -0.667, "mean_absolute_difference_as_percent_of_the_mean_size": 8.3, "mean_absolute_difference_in_changes_between_members_as_percent_of_their_mean_size": 17.5}, "PBEsol against r²SCAN+rVV10": {"on_each_member's_sign": {"agree": 3, "disagree": 0}, "on_each_pair's_order": {"agree": 3, "disagree": 0}, "mean_difference": 1.13, "mean_absolute_difference_as_percent_of_the_mean_size": 14.1, "mean_absolute_difference_in_changes_between_members_as_percent_of_their_mean_size": 7.5}, "LDA against r²SCAN+rVV10": {"on_each_member's_sign": {"agree": 3, "disagree": 0}, "on_each_pair's_order": {"agree": 3, "disagree": 0}, "mean_difference": 1.8, "mean_absolute_difference_as_percent_of_the_mean_size": 22.4, "mean_absolute_difference_in_changes_between_members_as_percent_of_their_mean_size": 20.0}}}, {"quantity": "the wurtzite phase's C33, in GPa", "methods_and_checks": ["DFT, for one domain at 0 K, from structures that the learned potential PET-MAD proposed. Each functional has its own relaxations. Against measurements, the stiffness of stress-free cells in r²SCAN+rVV10 had errors of −16 to +14% (19 values) in AlN and its alloys."], "members": [{"member": "n = 0 (Al48N48)", "r²SCAN+rVV10": 355.0, "r²SCAN": 355.0, "PBEsol": 325.0, "LDA": 340.0}, {"member": "n = 4 (Al40Ca4Si4N48)", "r²SCAN+rVV10": 309.0, "r²SCAN": 308.0, "PBEsol": 283.0, "LDA": 296.0}, {"member": "n = 8 (Al32Ca8Si8N48)", "r²SCAN+rVV10": 282.0, "r²SCAN": 278.0, "PBEsol": 260.0, "LDA": 274.0}], "agreement": {"margin": 1.5, "all methods": {"on_each_member's_sign": {"agree": 3, "disagree": 0}, "on_each_pair's_order": {"agree": 3, "disagree": 0}}, "r²SCAN against r²SCAN+rVV10": {"on_each_member's_sign": {"agree": 3, "disagree": 0}, "on_each_pair's_order": {"agree": 3, "disagree": 0}, "mean_difference": -1.67, "mean_absolute_difference_as_percent_of_the_mean_size": 0.5, "mean_absolute_difference_in_changes_between_members_as_percent_of_their_mean_size": 5.5}, "PBEsol against r²SCAN+rVV10": {"on_each_member's_sign": {"agree": 3, "disagree": 0}, "on_each_pair's_order": {"agree": 3, "disagree": 0}, "mean_difference": -26.0, "mean_absolute_difference_as_percent_of_the_mean_size": 8.2, "mean_absolute_difference_in_changes_between_members_as_percent_of_their_mean_size": 11.0}, "LDA against r²SCAN+rVV10": {"on_each_member's_sign": {"agree": 3, "disagree": 0}, "on_each_pair's_order": {"agree": 3, "disagree": 0}, "mean_difference": -12.0, "mean_absolute_difference_as_percent_of_the_mean_size": 3.8, "mean_absolute_difference_in_changes_between_members_as_percent_of_their_mean_size": 9.6}}}]}